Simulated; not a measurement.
{"formula": "Ta3Ru2Pt", "space_group": "Pmma", "property": "orbital make-up of the electronic states", "method": {"name": "r²SCAN, with Löwdin's projections of the states", "program": "our DFT code", "known_error": "In our tests on 61 crystals, our DFT code and VASP agreed within 0.05 eV on a centre and 1 point on a share nine times in ten, but another choice of orbitals often changes a share by 10 to 60% of itself, and typically moves a centre by 0.1 eV, or by 0.3 for an early metal's d and 0.7 for a metal's p."}, "notes": ["Our DFT code projects the states on free atoms' orbitals, made orthogonal by Löwdin's method, and our own script averages over energy, so counts and shares are approximate.", "A shell's centre is the mean energy of the middle 80% of its filled states, over all its element's atoms, and its marks are the means around their 10% and 90% points. Its count includes its share of the bonds, so a formally empty shell has one too.", "Energies are from the Fermi level, and states are counted down to −12 eV, or −17 for Ta 5d. A shell may have gaps between its marks, so its centre is a mean and needn't be a level. Weight in a distant band can pull a mark far out, and the centre too.", "Densities of states are of both spins, and are converged to about 5%, except beside narrow peaks and in dips. Those at the Fermi level are averaged over about 0.1 eV, so beside a steep edge they take in its tail.", "The rest of the states lies in shells that aren't named, such as most elements' outer s, or in no orbital, as between the atoms. Most metals' empty p shells aren't projected on, so their neighbours' counts and shares take in part of that weight.", "These states are calculated without spin–orbit coupling, which would split Pt 5d and Ta 5d."], "structure": {"cell": {"a": 13.592, "b": 2.994, "c": 4.718}, "sites": [["Ta", "2e", 0.25, 0, 0.1356], ["Ta", "4i", 0.0835, 0, 0.7415], ["Ru", "4j", 0.0785, 0.5, 0.2409], ["Pt", "2f", 0.25, 0.5, 0.6123]], "relaxed_in": "r²SCAN", "starting_structure": "a calculated one, made by putting other elements into a structure from the Materials Project or the Crystallography Open Database and relaxing it with the learned potential PET-OMat"}, "values": {"filled_shells": {"Ta 5d": {"electrons_per_atom": 3.9, "centre_eV": -3.04, "lower_mark_eV": -5.7, "upper_mark_eV": -0.5}, "Ru 4d": {"electrons_per_atom": 7.3, "centre_eV": -3.06, "lower_mark_eV": -5.1, "upper_mark_eV": -1.2}, "Pt 5d": {"electrons_per_atom": 8.8, "centre_eV": -4.56, "lower_mark_eV": -6.1, "upper_mark_eV": -1.9}}, "states_at_the_fermi_level_per_eV_per_atom": 0.73, "mean_states_per_eV_per_atom_in_ranges_from_the_fermi_level": {"−1.5 to 0 eV": 0.71, "−0.3 to 0 eV": 0.73, "0 to 0.3 eV": 0.85, "0 to 1.5 eV": 0.91}, "shares_at_the_fermi_level_percent": {"Ta 5d": 59, "Ru 4d": 25, "Pt 5d": 6, "the rest": 10}, "states_at_the_fermi_level_per_eV_per_atom_of_its_element": {"Ta 5d": 0.85, "Ru 4d": 0.56, "Pt 5d": 0.26}}, "ground_state": {"method": "r²SCAN", "program": "our DFT code", "energy_above_hull_meV_per_atom": 96, "magnetic_order": "none"}, "notes_on_the_results": {"notes": ["Within 1.5 eV of the Fermi level the density of states, per eV and atom and averaged over about 0.1 eV, is highest (1.31) at +1.30 eV. Within 1.5 eV of the Fermi level it is lowest (0.57) at −0.70 eV."]}, "run_times": {"this_property": ["Our DFT code, r²SCAN single point with density of states (12 atoms, 288 k-points, 1,540-point k-mesh for the density of states): 55 s on 16 vCPUs (Intel Xeon)."]}}